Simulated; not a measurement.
{"formula": "Cs3Hg2CdCl9", "space_group": "P-3m1", "property": "band gap", "method": {"name": "HSE06, without phonons or spin–orbit coupling, but for the values that name the coupling", "program": "dft", "known_error": "In our tests on 31 oxides and halides of Zn, Cd, Ga, In, Ge, Sn or Sb, HSE06's gap was nearly always narrower than the measured one, by 0.55 eV on average."}, "notes": ["HSE06's band edges were sought on its k-mesh, at points where the ground state's bands lie at or near their edges, and where its own levels pointed to a narrower gap. So a place that symmetry doesn't fix is usually taken from those bands, and is only rough.", "The change that spin–orbit coupling makes to the gap is from HSE06 made self-consistent with it.", "Coordinates of k are in the reciprocal axes of the conventional cell."], "values": {"band_gap_eV": 1.27, "gap_type": "indirect", "valence_top_at": "A", "conduction_bottom_at": "Γ", "least_direct_gap_eV": 1.74, "least_direct_gap_at": "near k = (0.04, 0, 0.07)", "band_gap_with_spin_orbit_eV": 1.22, "least_direct_gap_with_spin_orbit_eV": 1.69}, "structure": {"cell": {"a": 7.439, "c": 9.113}, "sites": [["Cs", "1a", 0, 0, 0], ["Cs", "2d", "1/3", "2/3", 0.3328], ["Hg", "2d", "1/3", "2/3", 0.8315], ["Cd", "1b", 0, 0, 0.5], ["Cl", "3e", 0.5, 0, 0], ["Cl", "6i", 0.1652, 0.8348, 0.6645]], "relaxed_in": "r²SCAN+rVV10", "starting_structure": "a calculated one from the Alexandria database"}, "ground_state": {"method": "r²SCAN+rVV10", "program": "dft", "energy_above_hull_meV_per_atom": 7, "band_gap_eV": 0.59, "band_gap_with_spin_orbit_eV": 0.55, "magnetic_order": "none"}, "run_times": {"this_property": ["HSE06 single point with band energies, 2 runs (15 atoms): 17 s (18 k-points, bands at 1 k-point) and 47 s (36 k-points, bands at 3 k-points) on 16 vCPUs (Intel Xeon).", "HSE06+SOC single point with band energies (15 atoms, 18 k-points, bands at 1 k-point): 2.3 min on 32 vCPUs (Intel Xeon).", "Together these used 91 vCPU-minutes."]}}